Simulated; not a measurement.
{"formula": "Cs2OsBr2Cl4", "space_group": "I4/mmm", "property": "altermagnetism and spin splitting", "method": {"name": "r²SCAN+rVV10", "program": "dft", "known_error": "Its classing of a given order agreed with a second analysis for all 137 antiferromagnets in our tests, so it is as sure as the calculated order and structure."}, "notes": ["In the calculated order, spins are opposed in half of the Os–Os pairs at 7.25 Å and in all at 7.35 Å. The real crystal's pattern can be another.", "The values leave out spin–orbit coupling.", "The remaining notes are on the crystal's structure and ground state.", "Without a U, the gap in r²SCAN+rVV10 of a compound with moments on an open d shell can be several times too narrow.", "The magnetic orders were compared without spin–orbit coupling, which is strong on Os, and can change which is lowest.", "r²SCAN+rVV10 can choose the wrong magnetic order, or give one to a crystal that really has none."], "caution": "The crystal's structure or ground state is in some doubt; see the notes after the results.", "values": {"is_altermagnet": false, "largest_spin_moment_within_a_sphere_μB": 1.21}, "structure": {"cell": {"a": 7.35, "c": 10.105}, "sites": [["Cs", "4d", 0, 0.5, 0.25], ["Os", "2a", 0, 0, 0], ["Br", "4e", 0, 0, 0.2482], ["Cl", "8h", 0.2252, 0.2252, 0]], "relaxed_in": "r²SCAN+rVV10", "starting_structure": "a calculated one, made by putting other elements into a structure from the Materials Project or the Crystallography Open Database and relaxing it with the learned potential PET-OMat"}, "ground_state": {"method": "r²SCAN+rVV10", "program": "dft", "energy_above_hull_meV_per_atom": 1, "magnetic_order": "antiferromagnetic"}, "notes_on_the_results": {"notes": ["It isn't an altermagnet, since a translation takes one spin's atoms to the other's, which makes the two spins' bands the same at every k-point. None of the orders that were searched is one.", "The remaining notes are on the crystal's structure and ground state.", "By the formula's charges, its Os has four 5d electrons, and in an octahedron spin–orbit coupling usually leaves such an ion with no moment (J = 0). So the real crystal may well have no moments on Os, and no order of them. In our tests K₂OsBr₆ and Ba₂YIrO₆ kept their moments even with the coupling, though both are really non-magnetic (Warzanowski et al., doi:10.1103/PhysRevB.108.125120, 2023; and Hammerath et al., arXiv:1707.06027, 2017)."]}}